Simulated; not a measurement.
{"formula": "La2Sc2O", "space_group": "P4/mmm", "property": "plasma frequency and Fermi velocity", "method": {"name": "r²SCAN", "program": "The DFT code and BoltzTraP2 26.3.1", "known_error": "In our tests on 28 metals, its plasma frequencies missed the measured ones by 13% in the median and were mostly too high, most of all in the magnets Fe and FeSn, at 1.7 and 2.6 times the measured."}, "notes": ["BoltzTraP2 interpolated the bands from 1035 irreducible k-points. The sums over the Fermi surface are at 300 K, without spin–orbit coupling. The plasma frequency is Drude's, unscreened. All electrons are taken to have one mean free path λ, which isn't calculated. Correlations that make electrons heavier are left out."], "values": {"plasma_frequency_eV": 3.57, "rms_fermi_velocity_1e5_m_per_s": 4.23, "resistivity_times_mean_free_path_1e-16_ohm_m2": 17.1, "lowest_plasma_frequency_eV": 3.35, "highest_plasma_frequency_eV": 3.96, "resistivity_times_mean_free_path_along_best_axis_1e-16_ohm_m2": 15.3, "resistivity_times_mean_free_path_along_worst_axis_1e-16_ohm_m2": 18.2}, "structure": {"cell": {"a": 5.368, "c": 4.193}, "sites": [["La", "2e", 0, 0.5, 0.5], ["Sc", "1a", 0, 0, 0], ["Sc", "1c", 0.5, 0.5, 0], ["O", "1b", 0, 0, 0.5]], "relaxed_in": "r²SCAN", "starting_structure": "a calculated one from the Alexandria database"}, "ground_state": {"method": "r²SCAN", "program": "dft", "energy_above_hull_meV_per_atom": 3, "magnetic_order": "none"}, "notes_on_the_results": {"notes": ["The plasma frequency is 3.35 eV in the ab plane and 3.96 along c, with a root mean square of 3.57.", "The resistivity times λ is 18.2 × 10⁻¹⁶ Ω m² in the ab plane and 15.3 along c, with a harmonic mean of 17.1."]}, "run_times": {"this_property": ["r²SCAN single point with band energies, 5 runs (5 atoms, 360 k-points): from 13 s (bands at 70 k-points) to 19 s (bands at 320 k-points) on 4 vCPUs (AMD EPYC), summing to 81 s.", "r²SCAN single point with band energies, 2 runs (5 atoms, 360 k-points): 6 s (bands at 392 k-points) and 11 s (bands at 1,035 k-points) on 16 vCPUs (AMD EPYC).", "BoltzTraP2, band interpolation and Boltzmann transport, 4 runs (5 atoms): from 3 s (4 bands, 70 irreducible k-points) to 7 s (5 bands, 1,035 irreducible k-points) on 4 vCPUs (AMD EPYC), summing to 17 s.", "Together these used 11 vCPU-minutes."]}}